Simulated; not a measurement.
{"formula": "Mg3Pt12Si", "space_group": "P4/mmm", "property": "plasma frequency and Fermi velocity", "method": {"name": "r²SCAN", "program": "The DFT code and BoltzTraP2 26.3.1", "known_error": "In our tests on 28 metals, its plasma frequencies missed the measured ones by 13% in the median and were mostly too high, most of all in the magnets Fe and FeSn, at 1.7 and 2.6 times the measured."}, "notes": ["BoltzTraP2 interpolated the bands from 588 irreducible k-points. The sums over the Fermi surface are at 300 K, without spin–orbit coupling. The plasma frequency is Drude's, unscreened. All electrons are taken to have one mean free path λ, which isn't calculated. Correlations that make electrons heavier are left out."], "structure": {"cell": {"a": 3.916, "c": 15.642}, "sites": [["Mg", "1a", 0, 0, 0], ["Mg", "2g", 0, 0, 0.2508], ["Pt", "1c", 0.5, 0.5, 0], ["Pt", "1d", 0.5, 0.5, 0.5], ["Pt", "2h", 0.5, 0.5, 0.2526], ["Pt", "4i", 0, 0.5, 0.1257], ["Pt", "4i", 0, 0.5, 0.3794], ["Si", "1b", 0, 0, 0.5]], "relaxed_in": "r²SCAN", "starting_structure": "a calculated one from the Alexandria database"}, "values": {"plasma_frequency_eV": 4.4, "rms_fermi_velocity_1e5_m_per_s": 3.77, "resistivity_times_mean_free_path_1e-16_ohm_m2": 10.3, "lowest_plasma_frequency_eV": 3.53, "highest_plasma_frequency_eV": 4.78, "resistivity_times_mean_free_path_along_best_axis_1e-16_ohm_m2": 8.89, "resistivity_times_mean_free_path_along_worst_axis_1e-16_ohm_m2": 15.3}, "ground_state": {"method": "r²SCAN", "program": "dft", "energy_above_hull_meV_per_atom": 67, "magnetic_order": "none"}, "notes_on_the_results": {"notes": ["The plasma frequency is 4.78 eV in the ab plane and 3.53 along c, with a root mean square of 4.40. On their own k-mesh, these sums have 0.78 states per eV and atom at the Fermi level.", "The resistivity times λ is 8.89 × 10⁻¹⁶ Ω m² in the ab plane and 15.3 along c, with a harmonic mean of 10.3."]}, "run_times": {"this_property": ["r²SCAN single point with band energies, 7 runs (16 atoms, 196 k-points): from 16 s (bands at 44 k-points) to 72 s (bands at 320 k-points) on 16 vCPUs (Intel Xeon), summing to 5.0 min.", "BoltzTraP2, band interpolation and Boltzmann transport, 4 runs (16 atoms): from 4 s (14 bands, 44 irreducible k-points) to 7 s (12 bands, 588 irreducible k-points) on 4 vCPUs (AMD EPYC), summing to 20 s.", "Together these used 81 vCPU-minutes."]}}